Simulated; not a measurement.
{"formula": "BiF4", "space_group": "I4_1/amd", "property": "relaxed structure and formation energy", "method": {"name": "r²SCAN", "program": "dft", "known_error": "On oxides and halides in our tests, it missed measured formation enthalpies by 0.07 eV per atom and volumes by 1% on average. Its competing phases and elements may have used any of our builds. Put on one zero, their energies agreed within 0.13 meV per atom in nine of ten, but about one magnetic run in fifty ended in another state."}, "notes": ["A learned potential took the relaxation's first steps, and DFT finished it. No distortion of lower symmetry was looked for, except any that an order of spins or orbitals brings, so the crystal may be unstable against one.", "The values with spin–orbit coupling rest on a further run, with no atom moved. All the others leave it out. In our tests on four compounds of Pb, formation energies lay 0.12 eV per atom below measured enthalpies on average without the coupling, and 0.03 below with it.", "The hull is built from a list of measured and predicted phases of these elements, in the same method. Most of those were relaxed by a learned potential and then loosely by DFT, which in a few left the potential's cell as it was.", "Without spin–orbit coupling, which lowers free atoms of Tl, Pb, Bi and Po, the cohesive energy is too high.", "The states at the Fermi level are averaged over about 0.1 eV.", "The formation energy is relative to rhombohedral Bi and F₂ molecules."], "caution": "Some of these results are doubtful; see the notes after them.", "values": {"formation_energy_eV_per_atom": -2.145, "energy_above_hull_meV_per_atom": 64, "cohesive_energy_eV_per_atom": 3.31, "band_gap_eV": 0.0, "states_at_fermi_level_per_eV_per_atom": 0.12, "unenhanced_sommerfeld_coefficient_mJ_per_K2_per_mol_of_atoms": 0.27, "density_g_per_cm3": 6.64, "volume_Å3_per_atom": 14.25, "magnetic_order": "none", "formation_energy_with_spin_orbit_eV_per_atom": -2.028, "band_gap_with_spin_orbit_eV": 0.0, "states_at_fermi_level_with_spin_orbit_per_eV_per_atom": 0.11, "dimensions_of_bonding": 3, "is_polar": false, "nearest_neighbours_Å": {"Bi–F": 2.18}, "neighbours": {"Bi": "8 F (4 at 2.18 and 4 at 2.29 Å)", "F": "2 Bi at 2.18 and 2.29 Å (115° apart)"}, "shortest_distances_of_other_pairs_Å": {"Bi–Bi": 3.77}, "lowest_mixture_of_other_formulas": [{"formula": "BiF5", "space_group": "I4/m", "share_of_atoms": 0.6, "formation_energy_eV_per_atom": -1.941, "structure_is_from": "the Materials Project"}, {"formula": "BiF3", "space_group": "Pnma", "share_of_atoms": 0.4, "formation_energy_eV_per_atom": -2.612, "structure_is_from": "the Materials Project"}], "energy_above_that_mixture_meV_per_atom": 64}, "structure": {"origin_choice": 2, "cell": {"a": 6.933, "c": 5.93}, "sites": [["Bi", "4a", 0, 0.75, 0.125], ["F", "16h", 0, 0.0592, 0.1904]], "relaxed_in": "r²SCAN", "before_relaxation": {"source": "a calculated one from the Alexandria database", "space_group": "I4_1/amd", "origin_choice": 2, "cell": {"a": 7.012, "c": 6.055}, "sites": [["Bi", "4a", 0, 0.75, 0.125], ["F", "16h", 0, 0.0606, 0.1884]]}}, "notes_on_the_results": {"notes": ["Through its 8 F, Bi shares edges with 4 Bi.", "Learned potentials relaxed some other structures of this formula and put them higher, and DFT didn't calculate them, so one may still be lower. The nearest is in space group I4/mmm, and is estimated to lie about 45 meV per atom higher.", "The relaxed crystal is itself among the listed phases, one from Alexandria.", "No moments survive from a start with parallel spins.", "It has no gap, as the valence and conduction bands overlap, by at least 0.24 eV.", "With spin–orbit coupling it has no gap, as the valence and conduction bands overlap by at least 0.22 eV. Without it there is none, as they overlap by at least 0.24 eV. The two overlaps come from different k-points, so a change in them needn't all be the coupling's.", "Its bands, in r²SCAN, touch or overlap only slightly, and that functional can close a real gap."]}, "run_times": {"relaxation_and_ground_state": ["The learned potential PET-MAD, first guess at the structure, which DFT may not use (10 atoms): 17 s on 4 vCPUs (AMD EPYC).", "r²SCAN single point, 4 runs (10 atoms): from 5 s (5×5×5 k-mesh, light settings) to 10 s (9×9×9 k-mesh) on 4 vCPUs (AMD EPYC), summing to 29 s.", "r²SCAN relaxation (10 atoms, 256 k-points, 7 steps): 14 s on 4 vCPUs (AMD EPYC).", "r²SCAN single point with band energies, 3 runs (10 atoms, 7×7×7 k-mesh): from 6 s (bands at 14 k-points) to 51 s (bands at 150 k-points) on 4 vCPUs, summing to 82 s.", "r²SCAN single point with density of states (10 atoms, 5×5×5 k-mesh, 10×10×10 k-mesh for the density of states): 6 s on 4 vCPUs (Intel Xeon 6975P-C).", "r²SCAN+SOC single point with density of states (10 atoms, 5×5×5 k-mesh, 10×10×10 k-mesh for the density of states): 2.4 min on 4 vCPUs (Intel Xeon 6975P-C).", "r²SCAN+SOC single point with band energies (10 atoms, 5×5×5 k-mesh, bands at 10 k-points): 10 s on 4 vCPUs (Intel Xeon 6975P-C).", "Together these used 20 vCPU-minutes."]}}